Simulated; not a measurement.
{"material": "BaTiO₃/BiScO₃ on BaTiO₃(001)", "family": "junctions of perovskite oxides", "design": {"substrate": "BaTiO3", "face": "001", "first": "BaTiO3", "second": "BiScO3"}, "junction": "BaTiO₃/BiScO₃ on BaTiO₃(001)", "structure": "perovskite", "substrate": "BaTiO₃", "face": "(001)", "method": {"program": "dft", "version": "0.2.0 for most permittivities and relaxations of superlattices", "settings": "PAW at 520 eV. Each layer is relaxed in r²SCAN as a strained bulk crystal. Its band edges are those of a dielectric-dependent hybrid, which is PBE0 with its share of exact exchange set once to the inverse of the layer's electronic permittivity in r²SCAN. r²SCAN adds the shifts from a finer k-mesh and from spin–orbit coupling. The potentials at the atoms of an r²SCAN superlattice line up the two layers, whose middles are held while the interfaces relax, and the barriers are the mean of its two interfaces'."}, "check_against_measurements": {"summary": "The barrier for holes was compared with five measured junctions (Schafranek et al., 2011; Treske et al., 2015; Baniecki et al., 2017; Kim et al., 2019; Hoffmann et al., 2026), which are too few for a verdict. Two of the five are photoemission values that their authors think 0.3 and 0.4 eV too small, and two more junctions were left out since laboratories disagree. Its mean error was 0.58 eV in a value, more than the measured values' mean size of 0.34 eV, and 0.43 eV in a change between two junctions, which beats predicting no change (0.73 eV) only through one of the five. Two barriers calculated as 1.1 eV were measured as 0.16 and 0.30 eV, and one calculated as −0.54 eV as 0.15 eV. HSE06, which hadn't been chosen beforehand, did better on the same five, with 0.37 eV in a value and 0.16 eV in a change. The barrier for electrons did worse than predicting no change, with a mean error of 1.2 eV on six junctions, whose values were derived from valence offsets and gaps, or from tunnelling fits that their authors call underestimates (Kim et al., 2017 and 2019; Cho et al., 2021). Alloys and the gaps are unchecked.", "properties": {"barrier for holes": {"bar": "missed, with too few cases, an error in a change of 0.43 eV, against a bar of 0.35 and 0.73 for predicting no change, and an error in a value of 0.58 eV, against a bar of 0.17", "least_change_taken_as_resolved": "0.75 eV"}}, "failed": {"barrier for electrons": "an error in a change of 0.83 eV, against a bar of 0.13 and 0.27 for predicting no change"}}, "warnings": "An alloy is one small ordered cell, the interfaces are undoped, and the atoms don't vibrate. Whether a layer could be grown, or would relax its strain, separate or take another structure, is untested. Each bulk layer keeps a centre of inversion, so a ferroelectric is calculated unpolarised. The superlattice's free planes can polarise. In five junctions with a titanate, barring their moves in the plane changed the r²SCAN line-up by up to 0.05 eV. Relaxed in the DFT code's r²SCAN, eleven alloys' lattice constants lay from 0.1% below to 0.8% above the interpolated ones, so an alloy's strains can be out by that much. Two B cations in equal amounts are in rock-salt order, whose gap may be far from a random alloy's. The layers share an AO plane at one interface and a BO₂ plane at the other, and the barriers are the mean of the two. Those planes leave no charge even where the cations' valences differ, so any electron gas is left out.", "definitions": "The barrier for electrons is the second layer's conduction edge less the first's, and that for holes is the first's valence edge less the second's. Of the four methods, the last is the result, and the only one that the check against measurements speaks of. The substrate only sets the lattice in the plane. Strain is positive under tension, against a lattice that in an alloy is interpolated linearly between calculated ones.", "barriers_from_the_first_layer_into_the_second_eV": {"r²SCAN": {"electrons": 1.66, "holes": -0.559}, "HSE06": {"electrons": 1.519, "holes": -0.83}, "dielectric-dependent hybrid": {"electrons": 1.534, "holes": -0.724}, "that hybrid with spin–orbit coupling": {"electrons": 1.022, "holes": -0.69}}, "calculated_alignment": "staggered (type II)", "layers": [{"material": "BaTiO₃", "is_an_ordered_model_of_an_alloy": false, "strains_along_the_cell_vectors_in_the_plane_percent": [0.0, 0.0], "principal_strains_in_the_plane_percent": [0.0, 0.0], "strain_along_the_growth_percent": -0.01, "mean_bonds_A": {"Ti–O": 1.997}, "mean_B_O_B_angles_degrees": {"in the plane": 180.0, "across the plane": 180.0}, "electronic_permittivity_r2scan": 6.04, "share_of_exact_exchange": 0.165, "orbitals_of_the_edges_r2scan": {"valence": {"O 2p": 1.0}, "conduction": {"Ti 3d": 1.0}}, "gap_eV": {"r²SCAN": 2.173, "HSE06": 3.222, "dielectric-dependent hybrid": 3.203, "that hybrid with spin–orbit coupling": 3.187}, "structure_before_relaxing_A": {"symbols": ["O", "O", "O", "O", "O", "O", "O", "O", "O", "O", "O", "O", "Ti", "Ti", "Ti", "Ti", "Ba", "Ba", "Ba", "Ba"], "cell": [[5.649, 0.0, 0.0], [0.0, 5.649, 0.0], [0.0, 0.0, 7.988]], "positions": [[1.271025, 1.553475, -0.199722], [4.095525, 1.271025, 0.199722], [1.553475, 4.377975, -0.199722], [4.377975, 4.095525, 0.199722], [0.282418, 0.0, 1.997], [2.542082, 2.8245, 1.997], [1.271025, 1.553475, 4.193722], [4.095525, 1.271025, 3.794278], [1.553475, 4.377975, 4.193722], [4.377975, 4.095525, 3.794278], [-0.282418, 0.0, 5.991], [3.106918, 2.8245, 5.991], [0.0, 0.0, 0.0], [2.8245, 2.8245, 0.0], [0.0, 0.0, 3.994], [2.8245, 2.8245, 3.994], [2.8245, 0.0, 1.997], [0.0, 2.8245, 1.997], [2.8245, 0.0, 5.991], [0.0, 2.8245, 5.991]]}, "structure_after_relaxing_A": {"symbols": ["O", "O", "O", "O", "O", "O", "O", "O", "O", "O", "O", "O", "Ti", "Ti", "Ti", "Ti", "Ba", "Ba", "Ba", "Ba"], "cell": [[5.649, 0.0, 0.0], [0.0, 5.649, 0.0], [0.0, 0.0, 7.987592]], "positions": [[1.412402, 1.412211, 7.987475], [4.236902, 1.412289, 0.000116], [1.412098, 4.236711, 7.987475], [4.236598, 4.236789, 0.000116], [0.000198, -4.3e-05, 1.996898], [2.824302, 2.824457, 1.996898], [1.412402, 1.412211, 3.993912], [4.236902, 1.412289, 3.99368], [1.412098, 4.236711, 3.993912], [4.236598, 4.236789, 3.99368], [5.648802, 4.3e-05, 5.990694], [2.824698, 2.824543, 5.990694], [0.0, 0.0, -0.0], [2.8245, 2.8245, -0.0], [-0.0, 0.0, 3.993796], [2.8245, 2.8245, 3.993796], [2.824537, -9e-06, 1.996898], [-3.7e-05, 2.824491, 1.996898], [2.824463, 9e-06, 5.990694], [3.7e-05, 2.824509, 5.990694]]}}, {"material": "BiScO₃", "is_an_ordered_model_of_an_alloy": false, "strains_along_the_cell_vectors_in_the_plane_percent": [-0.84, -0.84], "principal_strains_in_the_plane_percent": [-0.84, -0.84], "strain_along_the_growth_percent": 0.58, "mean_bonds_A": {"Sc–O": 2.113}, "mean_B_O_B_angles_degrees": {"in the plane": 143.4, "across the plane": 143.8}, "electronic_permittivity_r2scan": 6.05, "share_of_exact_exchange": 0.165, "orbitals_of_the_edges_r2scan": {"valence": {"O 2p": 0.785, "Sc 4s": 0.006, "Sc 3d": 0.022, "Bi 6s": 0.16, "Bi 6p": 0.022}, "conduction": {"O 2s": 0.133, "O 2p": 0.114, "Sc 3s": 0.006, "Sc 4s": 0.013, "Sc 3d": 0.216, "Bi 6p": 0.518}}, "gap_eV": {"r²SCAN": 3.274, "HSE06": 3.911, "dielectric-dependent hybrid": 4.013, "that hybrid with spin–orbit coupling": 3.52}, "structure_before_relaxing_A": {"symbols": ["O", "O", "O", "O", "O", "O", "O", "O", "O", "O", "O", "O", "Sc", "Sc", "Sc", "Sc", "Bi", "Bi", "Bi", "Bi"], "cell": [[5.649, 0.0, 0.0], [0.0, 5.649, 0.0], [0.0, 0.0, 8.098007]], "positions": [[1.271025, 1.553475, -0.202445], [4.095525, 1.271025, 0.202445], [1.553475, 4.377975, -0.202445], [4.377975, 4.095525, 0.202445], [0.282458, 0.0, 2.024502], [2.542042, 2.8245, 2.024502], [1.271025, 1.553475, 4.251448], [4.095525, 1.271025, 3.846559], [1.553475, 4.377975, 4.251448], [4.377975, 4.095525, 3.846559], [-0.282458, 0.0, 6.073505], [3.106958, 2.8245, 6.073505], [0.0, 0.0, 0.0], [2.8245, 2.8245, 0.0], [0.0, 0.0, 4.049004], [2.8245, 2.8245, 4.049004], [2.8245, 0.0, 2.024502], [0.0, 2.8245, 2.024502], [2.8245, 0.0, 6.073505], [0.0, 2.8245, 6.073505]]}, "structure_after_relaxing_A": {"symbols": ["O", "O", "O", "O", "O", "O", "O", "O", "O", "O", "O", "O", "Sc", "Sc", "Sc", "Sc", "Bi", "Bi", "Bi", "Bi"], "cell": [[5.649, 0.0, 0.0], [0.0, 5.649, 0.0], [0.0, 0.0, 8.104073]], "positions": [[1.061845, 1.74207, 7.651536], [3.886345, 1.08243, 0.452537], [1.762655, 4.56657, 7.651536], [4.587155, 3.90693, 0.452537], [0.640584, 0.169481, 2.026018], [2.183916, 2.993981, 2.026018], [1.061845, 1.74207, 4.504574], [3.886345, 1.08243, 3.599499], [1.762655, 4.56657, 4.504574], [4.587155, 3.90693, 3.599499], [5.008416, -0.169481, 6.078055], [3.465084, 2.655019, 6.078055], [0.0, 0.0, 0.0], [2.8245, 2.8245, 0.0], [0.0, 0.0, 4.052036], [2.8245, 2.8245, 4.052036], [2.87281, -0.202449, 2.026018], [-0.04831, 2.622051, 2.026018], [2.77619, 0.202449, 6.078055], [0.04831, 3.026949, 6.078055]]}}], "superlattice": {"thicknesses_A": {"BaTiO₃": 22.0, "BiScO₃": 26.3}, "atoms_held": [1, 3, 6, 8, 11, 14, 17, 20, 23, 26, 29, 31, 34, 36, 39, 42, 45, 48, 51, 53, 56, 59, 63, 66, 70, 73, 76, 79, 82, 85, 89, 92, 95, 98, 102, 105, 108, 111, 115, 118], "structure_before_relaxing_A": {"symbols": ["O", "O", "O", "O", "O", "O", "O", "O", "O", "O", "O", "O", "O", "O", "O", "O", "O", "O", "O", "O", "O", "O", "O", "O", "O", "O", "O", "O", "O", "O", "O", "O", "O", "Ti", "Ti", "Ti", "Ti", "Ti", "Ti", "Ti", "Ti", "Ti", "Ti", "Ti", "Ba", "Ba", "Ba", "Ba", "Ba", "Ba", "Ba", "Ba", "Ba", "Ba", "Ba", "O", "O", "O", "O", "O", "O", "O", "O", "O", "O", "O", "O", "O", "O", "O", "O", "O", "O", "O", "O", "O", "O", "O", "O", "O", "O", "O", "O", "O", "O", "O", "O", "O", "O", "O", "O", "O", "O", "O", "Sc", "Sc", "Sc", "Sc", "Sc", "Sc", "Sc", "Sc", "Sc", "Sc", "Sc", "Sc", "Sc", "Bi", "Bi", "Bi", "Bi", "Bi", "Bi", "Bi", "Bi", "Bi", "Bi", "Bi", "Bi", "Bi"], "cell": [[5.649, 0.0, 0.0], [0.0, 5.649, 0.0], [0.0, 0.0, 48.304115]], "positions": [[1.412402, 1.412211, 48.303998], [1.412402, 1.412211, 7.987475], [1.412402, 1.412211, 15.975067], [4.236902, 1.412289, 7.987708], [4.236902, 1.412289, 15.9753], [1.412098, 4.236711, 48.303998], [1.412098, 4.236711, 7.987475], [1.412098, 4.236711, 15.975067], [4.236598, 4.236789, 7.987708], [4.236598, 4.236789, 15.9753], [0.000198, 5.648957, 1.996898], [0.000198, 5.648957, 9.98449], [0.000198, 5.648957, 17.972082], [2.824302, 2.824457, 1.996898], [2.824302, 2.824457, 9.98449], [2.824302, 2.824457, 17.972082], [1.412402, 1.412211, 3.993912], [1.412402, 1.412211, 11.981504], [1.412402, 1.412211, 19.969096], [4.236902, 1.412289, 3.99368], [4.236902, 1.412289, 11.981272], [4.236902, 1.412289, 19.968864], [1.412098, 4.236711, 3.993912], [1.412098, 4.236711, 11.981504], [1.412098, 4.236711, 19.969096], [4.236598, 4.236789, 3.99368], [4.236598, 4.236789, 11.981272], [4.236598, 4.236789, 19.968864], [5.648802, 4.3e-05, 5.990694], [5.648802, 4.3e-05, 13.978286], [2.824698, 2.824543, 5.990694], [2.824698, 2.824543, 13.978286], [2.824698, 2.824543, 21.965878], [-0.0, -0.0, 0.0], [-0.0, -0.0, 7.987592], [-0.0, -0.0, 15.975184], [2.8245, 2.8245, 7.987592], [2.8245, 2.8245, 15.975184], [-0.0, -0.0, 3.993796], [-0.0, -0.0, 11.981388], [-0.0, -0.0, 19.96898], [2.8245, 2.8245, 3.993796], [2.8245, 2.8245, 11.981388], [2.8245, 2.8245, 19.96898], [2.824537, 5.648991, 1.996898], [2.824537, 5.648991, 9.98449], [2.824537, 5.648991, 17.972082], [5.648963, 2.824491, 1.996898], [5.648963, 2.824491, 9.98449], [5.648963, 2.824491, 17.972082], [2.824463, 9e-06, 5.990694], [2.824463, 9e-06, 13.978286], [3.7e-05, 2.824509, 5.990694], [3.7e-05, 2.824509, 13.978286], [3.7e-05, 2.824509, 21.965878], [1.061845, 1.74207, 23.539359], [1.061845, 1.74207, 31.643432], [1.061845, 1.74207, 39.747505], [3.886345, 1.08243, 24.444433], [3.886345, 1.08243, 32.548506], [3.886345, 1.08243, 40.652579], [3.886345, 1.08243, 0.452537], [1.762655, 4.56657, 23.539359], [1.762655, 4.56657, 31.643432], [1.762655, 4.56657, 39.747505], [4.587155, 3.90693, 24.444433], [4.587155, 3.90693, 32.548506], [4.587155, 3.90693, 40.652579], [4.587155, 3.90693, 0.452537], [0.640584, 0.169481, 26.017914], [0.640584, 0.169481, 34.121987], [0.640584, 0.169481, 42.22606], [2.183916, 2.993981, 26.017914], [2.183916, 2.993981, 34.121987], [2.183916, 2.993981, 42.22606], [1.061845, 1.74207, 28.49647], [1.061845, 1.74207, 36.600543], [1.061845, 1.74207, 44.704616], [3.886345, 1.08243, 27.591395], [3.886345, 1.08243, 35.695468], [3.886345, 1.08243, 43.799541], [1.762655, 4.56657, 28.49647], [1.762655, 4.56657, 36.600543], [1.762655, 4.56657, 44.704616], [4.587155, 3.90693, 27.591395], [4.587155, 3.90693, 35.695468], [4.587155, 3.90693, 43.799541], [5.008416, 5.479519, 21.965878], [5.008416, 5.479519, 30.069951], [5.008416, 5.479519, 38.174024], [5.008416, 5.479519, 46.278097], [3.465084, 2.655019, 30.069951], [3.465084, 2.655019, 38.174024], [3.465084, 2.655019, 46.278097], [-0.0, -0.0, 23.991896], [-0.0, -0.0, 32.095969], [-0.0, -0.0, 40.200042], [2.8245, 2.8245, 23.991896], [2.8245, 2.8245, 32.095969], [2.8245, 2.8245, 40.200042], [2.8245, 2.8245, 0.0], [-0.0, -0.0, 28.043932], [-0.0, -0.0, 36.148005], [-0.0, -0.0, 44.252078], [2.8245, 2.8245, 28.043932], [2.8245, 2.8245, 36.148005], [2.8245, 2.8245, 44.252078], [2.87281, 5.446551, 26.017914], [2.87281, 5.446551, 34.121987], [2.87281, 5.446551, 42.22606], [5.60069, 2.622051, 26.017914], [5.60069, 2.622051, 34.121987], [5.60069, 2.622051, 42.22606], [2.77619, 0.202449, 21.965878], [2.77619, 0.202449, 30.069951], [2.77619, 0.202449, 38.174024], [2.77619, 0.202449, 46.278097], [0.04831, 3.026949, 30.069951], [0.04831, 3.026949, 38.174024], [0.04831, 3.026949, 46.278097]]}, "structure_after_relaxing_A": {"symbols": ["O", "O", "O", "O", "O", "O", "O", "O", "O", "O", "O", "O", "O", "O", "O", "O", "O", "O", "O", "O", "O", "O", "O", "O", "O", "O", "O", "O", "O", "O", "O", "O", "O", "Ti", "Ti", "Ti", "Ti", "Ti", "Ti", "Ti", "Ti", "Ti", "Ti", "Ti", "Ba", "Ba", "Ba", "Ba", "Ba", "Ba", "Ba", "Ba", "Ba", "Ba", "Ba", "O", "O", "O", "O", "O", "O", "O", "O", "O", "O", "O", "O", "O", "O", "O", "O", "O", "O", "O", "O", "O", "O", "O", "O", "O", "O", "O", "O", "O", "O", "O", "O", "O", "O", "O", "O", "O", "O", "O", "Sc", "Sc", "Sc", "Sc", "Sc", "Sc", "Sc", "Sc", "Sc", "Sc", "Sc", "Sc", "Sc", "Bi", "Bi", "Bi", "Bi", "Bi", "Bi", "Bi", "Bi", "Bi", "Bi", "Bi", "Bi", "Bi"], "cell": [[5.649, 0.0, 0.0], [0.0, 5.649, 0.0], [0.0, 0.0, 48.304115]], "positions": [[1.275747, 1.468395, 47.962111], [1.412402, 1.412211, 7.987475], [1.461253, 1.426289, 15.967194], [4.236902, 1.412289, 7.987708], [4.290234, 1.388073, 15.980484], [1.566766, 4.451852, 47.92773], [1.412098, 4.236711, 7.987475], [1.462022, 4.214577, 15.96331], [4.236598, 4.236789, 7.987708], [4.288193, 4.251676, 15.974871], [0.105771, 5.623251, 1.957887], [0.000198, 5.648957, 9.98449], [0.012589, 5.628059, 17.967754], [2.754416, 2.815917, 2.058796], [2.824302, 2.824457, 9.98449], [2.794747, 2.821071, 17.957344], [1.405938, 1.33875, 4.020225], [1.412402, 1.412211, 11.981504], [1.331781, 1.375872, 19.984071], [4.277513, 1.34687, 3.966171], [4.236902, 1.412289, 11.981272], [4.176419, 1.406814, 19.891883], [1.422401, 4.178308, 4.031749], [1.412098, 4.236711, 11.981504], [1.353357, 4.239837, 20.007432], [4.220979, 4.186875, 3.974522], [4.236598, 4.236789, 11.981272], [4.16261, 4.19367, 19.931593], [5.64192, -0.014901, 5.992653], [5.648802, 4.3e-05, 13.978286], [2.836184, 2.804585, 6.016336], [2.824698, 2.824543, 13.978286], [2.917159, 2.59316, 21.91508], [-0.086353, 0.064082, -0.017524], [0.0, 0.0, 7.987592], [-0.100461, -0.003241, 15.9654], [2.8245, 2.8245, 7.987592], [2.718291, 2.824174, 15.967547], [0.016097, 0.087919, 4.011554], [0.0, 0.0, 11.981388], [0.105215, 0.018138, 19.940065], [2.816721, 2.924697, 3.976549], [2.8245, 2.8245, 11.981388], [2.929912, 2.855718, 19.93726], [2.820512, 5.655688, 2.00353], [2.824537, 5.648991, 9.98449], [2.821681, 5.650689, 17.975231], [5.654537, 2.823861, 2.029383], [5.648963, 2.824491, 9.98449], [5.644742, 2.820726, 17.957854], [2.83135, 0.013444, 6.006403], [2.824463, 9e-06, 13.978286], [-0.001138, 2.836218, 6.008765], [3.7e-05, 2.824509, 13.978286], [0.064833, 2.892724, 21.933777], [1.088208, 1.778868, 23.998583], [1.061845, 1.74207, 31.643432], [1.058178, 1.74386, 39.740616], [3.91322, 1.051509, 24.050834], [3.886345, 1.08243, 32.548506], [3.880326, 1.084445, 40.647269], [4.183033, 1.234158, 0.096898], [1.879477, 4.643698, 23.65002], [1.762655, 4.56657, 31.643432], [1.757593, 4.567572, 39.743833], [4.619931, 3.903814, 24.444021], [4.587155, 3.90693, 32.548506], [4.581676, 3.912823, 40.659209], [4.528187, 4.069643, 0.039255], [0.630638, 0.061708, 26.08571], [0.640584, 0.169481, 34.121987], [0.654219, 0.18651, 42.199948], [2.242289, 3.125559, 26.076232], [2.183916, 2.993981, 34.121987], [2.179363, 2.985856, 42.212028], [1.079407, 1.752148, 28.512688], [1.061845, 1.74207, 36.600543], [1.25402, 1.591741, 44.802202], [3.877623, 1.089299, 27.629453], [3.886345, 1.08243, 35.695468], [3.953671, 1.106822, 43.747409], [1.778692, 4.583262, 28.49522], [1.762655, 4.56657, 36.600543], [1.768713, 4.553061, 44.6392], [4.547872, 3.952137, 27.587365], [4.587155, 3.90693, 35.695468], [4.660607, 3.867112, 43.882404], [5.337665, 5.652809, 21.917646], [5.011134, 5.484233, 30.088113], [5.008416, 5.479519, 38.174024], [5.253179, 5.445795, 46.267094], [3.483534, 2.671423, 30.094999], [3.465084, 2.655019, 38.174024], [3.379726, 2.707778, 46.222967], [0.140291, -0.015458, 24.04757], [0.0, 0.0, 32.095969], [-0.001502, 0.006436, 40.18934], [2.804775, 2.852242, 24.02995], [2.8245, 2.8245, 32.095969], [2.81433, 2.827633, 40.196675], [2.848565, 2.87161, -0.074599], [-0.023717, 0.015451, 28.071946], [0.0, 0.0, 36.148005], [0.022009, 0.021295, 44.225041], [2.874028, 2.827293, 28.099814], [2.8245, 2.8245, 36.148005], [2.814322, 2.825306, 44.233692], [2.852503, 5.376399, 26.045307], [2.87281, 5.446551, 34.121987], [2.865118, 5.466125, 42.231514], [5.693148, 2.649785, 25.985767], [5.60069, 2.622051, 34.121987], [5.579716, 2.634921, 42.211243], [3.103498, 0.294859, 22.087908], [2.776447, 0.205117, 30.065352], [2.77619, 0.202449, 38.174024], [2.544939, 0.270175, 46.255532], [0.073173, 3.03241, 30.080893], [0.04831, 3.026949, 38.174024], [-0.113875, 3.210815, 46.350827]]}}, "run_times": ["r²SCAN relaxation of a strained layer in the DFT code, 4 runs (20 atoms): 22 to 90 s each on 16 vCPUs (AMD EPYC, Intel Xeon).", "r²SCAN bands and permittivity of a strained layer in the DFT code, 2 runs (20 atoms): 106 to 150 s each on 16 vCPUs (Intel Xeon).", "r²SCAN, HSE06, dielectric-dependent hybrid and spin–orbit levels of a strained layer in the DFT code, 2 runs (20 atoms): 122 to 222 s each on 16 vCPUs (AMD EPYC, Intel Xeon).", "r²SCAN relaxation of the superlattice (120 atoms): 479 s on 16 vCPUs (Intel Xeon)."]}